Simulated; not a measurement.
{"material": "W(110) on ThO₂(111) (fluorite structure)", "family": "metal films on oxides and halides", "design": {"metal": "W(110)", "substrate": "ThO2(111)"}, "interface": "W(110) on ThO₂(111) (fluorite structure)", "metal_structure": "bcc", "model": "A clean film on a clean face, at 0 K. It is strained to a common cell with at least six of its atoms to a layer, and never to a smaller one or a multiple of that, even where the two lattices match, so it usually meets the face at many different sites. The work of adhesion is the work to part them, or twice the metal's surface energy if that is less. The contact angle follows from it by the Young–Dupré equation.", "method": "r²SCAN+rVV10 with PAW at 450 eV, in the DFT code. The learned potential PET-MAD searched for the face's reconstruction and the film's placing, and DFT relaxed the lowest that it found, with the ceramic's lower half held and the film's outer layers rigid. There is no dipole correction. Each material's crystal and surface energy, and an insulator's band edges, were calculated once beforehand, and aren't among this design's timed runs.", "check_against_measurements": {"summary": "The work of adhesion was compared with published wetting, mostly read at second hand (Harding 1970, Ogino 1973, Li 1992, Gladkikh 2015, and others). Nearly all is of liquid drops, whose works were divided by 0.78, the median ratio of the liquids' measured tensions to the calculated surface energies. On 46 pairs, changes were 0.73 J/m² off, against 0.84 for predicting none, but changes of substrate alone were no better than predicting none, and Fe, Co and Ni on silica came out about 1 J/m² too low. So the least change is supported only for a change of metal. A single contact angle, fitted to all pairs, does better, at 0.60. Pairs that reacted in the laboratory were left out, though some are allowed here, such as Ti on MgO. The angle was not scored, and the height and the barrier are unchecked. Three pairs that were found later, on Y₂O₃ and BaTiO₃, were missed by 0.4 to 0.6 J/m², and leave those figures nearly as they are. Only 16 of the listed crystals were compared, so the rest are unchecked, as are films of Sb, Bi and compounds.", "properties": {"work of adhesion": {"bar": "missed, with an error in a change of 0.73 J/m² where at most 0.45 was allowed, and 73% of signs right where 80% were needed", "least_change_taken_as_resolved": "0.8 J/m²"}}, "failed": {"a work of adhesion's change between two substrates": "an error in a change of 0.68 J/m², against a bar of 0.45 and 0.60 for predicting no change"}}, "work_of_adhesion_J_per_m2": 1.56, "work_to_part_J_per_m2": 1.56, "work_to_part_before_sides_relax_J_per_m2": 2.27, "work_to_part_by_PET_MAD_J_per_m2": 1.01, "contact_angle_degrees": 127, "metal_surface_energy_J_per_m2": 3.91, "ceramic_surface_energy_mean_of_both_faces_J_per_m2": 1.17, "first_layer_above_highest_ceramic_atom_angstrom": 1.43, "first_layer_to_nearest_ceramic_atom": {"W–O": {"least_angstrom": 2.12, "mean_angstrom": 2.42}, "W–Th": {"least_angstrom": 3.16, "mean_angstrom": 3.33}}, "in_the_top_angstrom_of_a_cell_of_the_bare_face": "1 O and 1 Th", "area_angstrom2": 108.1, "film_principal_strains": [0.0204, -0.0003], "angle_as_laid_between_film_shortest_in_plane_bond_and_face_shortest_repeat_degrees": 4.7, "k_mesh": [3, 3, 1], "electron_barrier_with_HSE06_edges_eV": 2.0, "ceramic_HSE06_gap_on_its_mesh_eV": 6.26, "barrier_range_over_the_middle_atoms_eV": 0.33, "barrier_definition": "The bulk's HSE06 conduction edge, lined up on the electrostatic potential at the slab's middle atoms, less the slab's r²SCAN+rVV10 Fermi level. The range is the span of those atoms' line-ups. That span is between single sites of a thin, relaxed slab, and isn't the mean's error. In 173 test designs the innermost atoms alone moved the mean by at most about 0.25 eV.", "bulk_HSE06_and_r2SCAN_edges_seconds_on_16_CPUs": 8, "structure_relaxed_by_PET_MAD": {"cell_angstrom": [[7.901, 6.842, 0.0], [-7.901, 6.842, 0.0], [0.0, 0.0, 27.864]], "elements": ["O", "O", "O", "O", "O", "O", "O", "O", "Th", "Th", "Th", "Th", "Th", "Th", "Th", "Th", "O", "O", "O", "O", "O", "O", "O", "O", "O", "O", "O", "O", "O", "O", "O", "O", "Th", "Th", "Th", "Th", "Th", "Th", "Th", "Th", "O", "O", "O", "O", "O", "O", "O", "O", "O", "O", "O", "O", "O", "O", "O", "O", "Th", "Th", "Th", "Th", "Th", "Th", "Th", "Th", "O", "O", "O", "O", "O", "O", "O", "O", "W", "W", "W", "W", "W", "W", "W", "W", "W", "W", "W", "W", "W", "W", "W", "W", "W", "W", "W", "W", "W", "W", "W", "W", "W", "W", "W", "W", "W", "W", "W", "W", "W", "W", "W", "W", "W", "W", "W", "W", "W", "W", "W", "W", "W", "W", "W", "W", "W", "W", "W", "W", "W", "W", "W", "W", "W", "W", "W", "W"], "positions_angstrom": [[-0.001, 9.124, 5.5], [-5.927, 5.703, 5.5], [1.974, 5.703, 5.5], [3.949, 9.124, 5.5], [-1.977, 5.703, 5.5], [-3.952, 9.124, 5.5], [5.924, 5.703, 5.5], [-0.001, 2.282, 5.5], [-1.977, 7.984, 6.263], [-0.002, 11.405, 6.263], [-0.002, 4.563, 6.263], [1.973, 7.984, 6.263], [-3.953, 4.563, 6.263], [-5.928, 7.984, 6.263], [3.948, 4.563, 6.263], [5.924, 7.984, 6.263], [-3.952, 6.842, 7.082], [-1.977, 10.264, 7.082], [-1.977, 3.421, 7.082], [-0.001, 6.842, 7.082], [1.974, 10.264, 7.082], [7.9, 6.842, 7.082], [1.974, 3.421, 7.082], [3.949, 6.842, 7.082], [-1.975, 7.982, 8.637], [-0.0, 11.404, 8.637], [-0.0, 4.561, 8.637], [1.975, 7.982, 8.637], [-3.951, 4.561, 8.637], [-5.926, 7.982, 8.637], [3.95, 4.561, 8.637], [5.926, 7.982, 8.637], [-3.95, 6.842, 9.46], [-1.975, 10.264, 9.46], [-1.975, 3.421, 9.46], [0.0, 6.842, 9.46], [1.975, 10.264, 9.46], [0.0, 0.0, 9.46], [1.975, 3.421, 9.46], [3.95, 6.842, 9.46], [0.003, 9.136, 10.31], [-5.929, 5.658, 10.294], [1.972, 5.713, 10.298], [3.942, 9.136, 10.309], [-1.925, 5.741, 10.335], [-3.921, 9.1, 10.256], [5.87, 5.742, 10.336], [-0.032, 2.258, 10.254], [-3.987, 6.719, 11.906], [-1.911, 10.33, 11.914], [-2.043, 3.486, 11.914], [0.071, 6.92, 12.039], [1.972, 10.226, 12.138], [-7.87, 6.721, 11.905], [1.973, 3.413, 11.785], [3.872, 6.922, 12.039], [-0.125, 9.171, 12.774], [-5.929, 5.729, 12.768], [1.97, 5.594, 12.74], [4.069, 9.17, 12.775], [-1.921, 5.74, 12.811], [-3.987, 9.073, 12.632], [5.862, 5.737, 12.81], [0.03, 2.23, 12.63], [-2.111, 8.036, 13.417], [-0.194, 11.556, 13.886], [0.084, 4.392, 13.474], [1.966, 7.58, 14.333], [-3.762, 4.71, 13.886], [-5.929, 8.051, 13.399], [3.86, 4.395, 13.469], [6.055, 8.034, 13.418], [9.868, 12.894, 15.863], [8.225, 10.751, 15.539], [6.527, 8.355, 15.53], [12.972, 12.958, 15.891], [8.402, 15.242, 15.776], [6.762, 12.959, 15.89], [5.022, 10.655, 15.68], [11.334, 15.242, 15.776], [6.813, 17.497, 15.681], [5.305, 15.2, 15.535], [3.596, 12.92, 15.679], [1.966, 10.685, 15.864], [11.512, 10.751, 15.54], [1.965, 15.168, 15.502], [0.334, 12.924, 15.682], [11.444, 12.911, 17.961], [9.863, 10.605, 17.86], [8.284, 8.404, 17.812], [6.715, 6.116, 17.896], [9.865, 15.211, 17.98], [8.284, 12.912, 17.959], [6.706, 10.617, 17.875], [5.135, 8.403, 17.924], [8.283, 17.515, 17.928], [6.691, 15.246, 17.923], [5.112, 12.959, 17.894], [3.545, 10.673, 17.929], [5.12, 17.459, 17.876], [3.542, 15.246, 17.812], [1.962, 13.0, 17.874], [9.862, 12.941, 20.128], [8.282, 10.66, 20.128], [6.702, 8.379, 20.128], [13.023, 12.941, 20.128], [8.282, 15.222, 20.128], [6.702, 12.941, 20.128], [5.122, 10.66, 20.128], [11.443, 15.222, 20.128], [6.702, 17.503, 20.128], [5.122, 15.222, 20.128], [3.542, 12.941, 20.128], [1.962, 10.66, 20.128], [11.443, 10.66, 20.128], [1.962, 15.222, 20.128], [0.381, 12.941, 20.128], [11.443, 12.941, 22.364], [9.863, 10.66, 22.364], [8.282, 8.379, 22.364], [6.702, 6.098, 22.364], [9.863, 15.222, 22.364], [8.282, 12.941, 22.364], [6.702, 10.66, 22.364], [5.122, 8.379, 22.364], [8.282, 17.503, 22.364], [6.702, 15.222, 22.364], [5.122, 12.941, 22.364], [3.542, 10.66, 22.364], [5.122, 17.503, 22.364], [3.542, 15.222, 22.364], [1.962, 12.941, 22.364]]}, "structure_relaxed_by_DFT": {"cell_angstrom": [[7.901, 6.842, 0.0], [-7.901, 6.842, 0.0], [0.0, 0.0, 27.864]], "elements": ["O", "O", "O", "O", "O", "O", "O", "O", "Th", "Th", "Th", "Th", "Th", "Th", "Th", "Th", "O", "O", "O", "O", "O", "O", "O", "O", "O", "O", "O", "O", "O", "O", "O", "O", "Th", "Th", "Th", "Th", "Th", "Th", "Th", "Th", "O", "O", "O", "O", "O", "O", "O", "O", "O", "O", "O", "O", "O", "O", "O", "O", "Th", "Th", "Th", "Th", "Th", "Th", "Th", "Th", "O", "O", "O", "O", "O", "O", "O", "O", "W", "W", "W", "W", "W", "W", "W", "W", "W", "W", "W", "W", "W", "W", "W", "W", "W", "W", "W", "W", "W", "W", "W", "W", "W", "W", "W", "W", "W", "W", "W", "W", "W", "W", "W", "W", "W", "W", "W", "W", "W", "W", "W", "W", "W", "W", "W", "W", "W", "W", "W", "W", "W", "W", "W", "W", "W", "W", "W", "W"], "positions_angstrom": [[-0.001, 9.124, 5.5], [-5.927, 5.703, 5.5], [1.974, 5.703, 5.5], [3.949, 9.124, 5.5], [-1.977, 5.703, 5.5], [-3.952, 9.124, 5.5], [5.924, 5.703, 5.5], [-0.001, 2.282, 5.5], [-1.977, 7.984, 6.263], [-0.002, 11.405, 6.263], [-0.002, 4.563, 6.263], [1.973, 7.984, 6.263], [-3.953, 4.563, 6.263], [-5.928, 7.984, 6.263], [3.948, 4.563, 6.263], [5.924, 7.984, 6.263], [-3.952, 6.842, 7.082], [-1.977, 10.264, 7.082], [-1.977, 3.421, 7.082], [-0.001, 6.842, 7.082], [1.974, 10.264, 7.082], [7.9, 6.842, 7.082], [1.974, 3.421, 7.082], [3.949, 6.842, 7.082], [-1.975, 7.982, 8.637], [-0.0, 11.404, 8.637], [-0.0, 4.561, 8.637], [1.975, 7.982, 8.637], [-3.951, 4.561, 8.637], [-5.926, 7.982, 8.637], [3.95, 4.561, 8.637], [5.926, 7.982, 8.637], [-3.95, 6.842, 9.46], [-1.975, 10.264, 9.46], [-1.975, 3.421, 9.46], [0.0, 6.842, 9.46], [1.975, 10.264, 9.46], [0.0, 0.0, 9.46], [1.975, 3.421, 9.46], [3.95, 6.842, 9.46], [0.009, 9.134, 10.295], [-5.926, 5.66, 10.281], [1.975, 5.711, 10.276], [3.942, 9.134, 10.295], [-1.931, 5.732, 10.308], [-3.922, 9.11, 10.242], [5.881, 5.732, 10.308], [-0.029, 2.268, 10.242], [-3.989, 6.745, 11.859], [-1.891, 10.326, 11.883], [-2.062, 3.483, 11.883], [0.063, 6.914, 11.972], [1.974, 10.225, 12.067], [-7.865, 6.744, 11.859], [1.974, 3.422, 11.773], [3.886, 6.914, 11.972], [-0.102, 9.148, 12.735], [-5.927, 5.745, 12.721], [1.974, 5.61, 12.7], [4.05, 9.149, 12.735], [-1.952, 5.742, 12.756], [-3.975, 9.112, 12.61], [5.9, 5.743, 12.755], [0.022, 2.27, 12.61], [-2.106, 8.027, 13.338], [-0.133, 11.564, 13.829], [0.064, 4.448, 13.416], [1.969, 7.578, 14.237], [-3.819, 4.723, 13.828], [-5.928, 8.053, 13.337], [3.884, 4.449, 13.417], [6.053, 8.027, 13.339], [9.87, 12.892, 15.826], [8.228, 10.698, 15.531], [6.554, 8.358, 15.526], [12.986, 12.93, 15.843], [8.379, 15.202, 15.737], [6.753, 12.93, 15.845], [5.041, 10.632, 15.655], [11.36, 15.203, 15.736], [6.799, 17.475, 15.656], [5.287, 15.2, 15.528], [3.592, 12.912, 15.674], [1.968, 10.655, 15.798], [11.513, 10.696, 15.533], [1.97, 15.163, 15.437], [0.348, 12.913, 15.674], [11.444, 12.903, 17.894], [9.87, 10.595, 17.8], [8.288, 8.375, 17.771], [6.718, 6.093, 17.848], [9.87, 15.211, 17.9], [8.296, 12.903, 17.894], [6.715, 10.606, 17.829], [5.137, 8.391, 17.86], [8.288, 17.491, 17.861], [6.702, 15.233, 17.861], [5.12, 12.935, 17.849], [3.551, 10.649, 17.86], [5.124, 17.449, 17.829], [3.551, 15.218, 17.771], [1.969, 12.976, 17.827], [9.87, 12.924, 20.067], [8.29, 10.643, 20.067], [6.709, 8.362, 20.067], [13.03, 12.924, 20.067], [8.29, 15.205, 20.067], [6.709, 12.924, 20.067], [5.129, 10.643, 20.067], [11.45, 15.205, 20.067], [6.709, 17.486, 20.067], [5.129, 15.205, 20.067], [3.549, 12.924, 20.067], [1.969, 10.643, 20.067], [11.45, 10.643, 20.067], [1.969, 15.205, 20.067], [0.389, 12.924, 20.067], [11.45, 12.924, 22.302], [9.87, 10.643, 22.302], [8.29, 8.362, 22.302], [6.71, 6.082, 22.302], [9.87, 15.205, 22.302], [8.29, 12.924, 22.302], [6.71, 10.643, 22.302], [5.129, 8.362, 22.302], [8.29, 17.486, 22.302], [6.71, 15.205, 22.302], [5.129, 12.924, 22.302], [3.549, 10.643, 22.302], [5.129, 17.486, 22.302], [3.549, 15.205, 22.302], [1.969, 12.924, 22.302]]}, "notes_on_the_results": {"warnings": ["The ceramic's highest atom, from which the height is taken, is one O that stands 0.82 Å higher than the top of the bare face. It needn't have risen alone."]}, "run_times": ["search of a film's placings with PET-MAD (132 atoms): 116 s on 16 vCPUs (AMD EPYC).", "r²SCAN+rVV10 relaxation of a slab, 5 runs (60 to 132 atoms): 29 to 1,363 s each on 16 vCPUs (AMD EPYC, Intel Xeon).", "r²SCAN+rVV10 levels of a slab (132 atoms): 126 s on 16 vCPUs (AMD EPYC)."]}